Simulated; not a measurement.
{"formula": "AgPd2S3", "space_group": "P-3m1", "property": "band gap under pressure", "method": {"name": "r²SCAN, from cells of slightly less and more volume with the shape and atoms relaxed, at 0 K", "program": "dft", "known_error": "In our tests of r²SCAN on nine mostly stiff crystals without moments, the gap's dE/d ln V was on average 1.0 eV from the measured one and its dE/dP 7 meV per GPa, though a soft crystal's error per GPa can be many times that."}, "notes": ["The remaining notes are on the crystal's structure and ground state.", "r²SCAN puts Cu's and Ag's filled d levels too high, so such a compound's gap is typically 0.6 to 1.1 eV too narrow, and can close."], "structure": {"cell": {"a": 7.032, "c": 5.161}, "sites": [["Ag", "2d", "1/3", "2/3", 0.3837], ["Pd", "1a", 0, 0, 0], ["Pd", "3e", 0.5, 0, 0], ["S", "6i", 0.173, 0.827, 0.7654]], "relaxed_in": "r²SCAN", "starting_structure": "a calculated one from the Alexandria database"}, "values": {"gap_slope_with_pressure_meV_per_GPa": -20.9, "gap_slope_with_log_volume_eV": 1.37, "least_direct_gap_slope_with_log_volume_eV": 2.05, "hydrostatic_bulk_modulus_GPa": 65.8}, "ground_state": {"method": "r²SCAN", "program": "dft", "energy_above_hull_meV_per_atom": 29, "band_gap_eV": 0.17, "magnetic_order": "none"}, "notes_on_the_results": {"notes": ["With 1% less and more volume (steps of 0.01 in ln V), and the shape and atoms relaxed, the pressure changes by +0.68 and −0.64 GPa, which is a bulk modulus of 65.8 GPa. Each 1% of volume changes a by 0.23% and c by 0.55%.", "The r²SCAN gap changes by −14 meV when squeezed and by +13 meV when stretched, so dE/d ln V is 1.37 eV and dE/dP is −20.9 meV per GPa.", "The least direct gap changes by −21 meV when squeezed and by +20 meV when stretched, so its dE/d ln V is 2.05 eV and its dE/dP is −31.1 meV per GPa."]}, "run_times": {"this_property": ["r²SCAN relaxation in a fixed cell, 5 runs (12 atoms, 189 k-points): from 7 s (1 step) to 14 s (3 steps) on 16 vCPUs (AMD EPYC), summing to 47 s.", "r²SCAN single point with band energies, 3 runs (12 atoms, 150 k-points, bands at 72 k-points): 9 to 10 s each on 16 vCPUs (AMD EPYC), summing to 28 s.", "Together these used 20 vCPU-minutes."]}}